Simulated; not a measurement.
{"series": "A free film of a compound in the phase tetragonal (P4₂/nmc) with (001) faces, 8 layers of cations thick, at its crystal's own lattice, with 2 × (H2O taken up) on each face of the cell", "what_changes": "the compound", "about": "These values are gathered from the members' own records, and the series may have further members that aren't given here. A pair of members is compared in the methods that have both. The methods disagree on it if two put it in opposite orders, each by more than any stated margin, and it's otherwise too close to tell if one is within that margin. Signs are counted likewise. A percentage is null where the mean size is within the margin. Agreement between methods doesn't show that they're right.", "quantities": [{"quantity": "the mean surface energy of its two faces, against free H2O at 0 K, in J/m²", "methods_and_checks": ["Single points, in VASP unless another code is named, on r²SCAN+rVV10 structures that the learned potential PET-MAD searched, at 0 K with static nuclei. One-shot HSE06 is HSE06's energy and levels on r²SCAN+rVV10's orbitals, without self-consistency. r²SCAN+rVV10's adsorption energies of water, with no vibrations, against 10 heats measured on oxides' powders: 39% off on average (our mark is 25%), and 10 are too large in size; the changes between them are 59% off (mark 50%), and 26 of 33 go the right way. This missed our marks. r²SCAN+rVV10's adsorption energies of water and ammonia, with no vibrations, against 6 from thermal desorption off single faces of TiO2 and MgO: 24% off on average (our mark is 25%), and 5 are too large in size; the changes between them are 40% off (mark 50%), and 6 of 6 go the right way. This met our marks. r²SCAN+rVV10's surface energies with water, against 7 measured on powders: 62% off on average (our mark is 25%), and 0 are too large in size; the changes between them are 92% off (mark 50%), and 13 of 17 go the right way. This missed our marks. A search with twice the effort, from another seed, found a lower form, by over 0.02 J/m², in 3 of 34 films with an ending or moved ions that keep their phase. The largest gain was 0.09 J/m², or 8% of their mean surface energy. The records give the forms so found, but a film with no such start may have missed as much."], "members": [{"member": "HfO2", "note": "A film that we count as having left this phase is 0.74 J/m² lower in r²SCAN+rVV10. Any faces with which it leaves its phase are passed over, so its faces needn't be those that it has at other thicknesses.", "r²SCAN+rVV10": 0.195, "r²SCAN": 0.168, "PBEsol": 0.083, "LDA": -0.294, "one-shot HSE06": 0.29, "HSE06": 0.282}, {"member": "ZrO2", "note": "A film that we count as having left this phase is 0.43 J/m² lower in r²SCAN+rVV10. Any faces with which it leaves its phase are passed over, so its faces needn't be those that it has at other thicknesses.", "r²SCAN+rVV10": 0.2, "r²SCAN": 0.178, "PBEsol": 0.095, "LDA": -0.272, "one-shot HSE06": 0.286, "HSE06": 0.273}], "agreement": {"margin": 0.02, "all methods": {"on_each_member's_sign": {"agree": 0, "disagree": 2}, "on_each_pair's_order": {"agree": 0, "disagree": 0, "too_close_to_tell": 1}}, "r²SCAN against r²SCAN+rVV10": {"on_each_member's_sign": {"agree": 2, "disagree": 0}, "on_each_pair's_order": {"agree": 0, "disagree": 0, "too_close_to_tell": 1}, "mean_difference": -0.0245, "mean_absolute_difference_as_percent_of_the_mean_size": 12.4, "mean_absolute_difference_in_changes_between_members_as_percent_of_their_mean_size": null}, "PBEsol against r²SCAN+rVV10": {"on_each_member's_sign": {"agree": 2, "disagree": 0}, "on_each_pair's_order": {"agree": 0, "disagree": 0, "too_close_to_tell": 1}, "mean_difference": -0.109, "mean_absolute_difference_as_percent_of_the_mean_size": 54.9, "mean_absolute_difference_in_changes_between_members_as_percent_of_their_mean_size": null}, "LDA against r²SCAN+rVV10": {"on_each_member's_sign": {"agree": 0, "disagree": 2}, "on_each_pair's_order": {"agree": 0, "disagree": 0, "too_close_to_tell": 1}, "mean_difference": -0.481, "mean_absolute_difference_as_percent_of_the_mean_size": 243.3, "mean_absolute_difference_in_changes_between_members_as_percent_of_their_mean_size": null}, "one-shot HSE06 against r²SCAN+rVV10": {"on_each_member's_sign": {"agree": 2, "disagree": 0}, "on_each_pair's_order": {"agree": 0, "disagree": 0, "too_close_to_tell": 1}, "mean_difference": 0.0905, "mean_absolute_difference_as_percent_of_the_mean_size": 45.8, "mean_absolute_difference_in_changes_between_members_as_percent_of_their_mean_size": null}, "HSE06 against r²SCAN+rVV10": {"on_each_member's_sign": {"agree": 2, "disagree": 0}, "on_each_pair's_order": {"agree": 0, "disagree": 0, "too_close_to_tell": 1}, "mean_difference": 0.08, "mean_absolute_difference_as_percent_of_the_mean_size": 40.5, "mean_absolute_difference_in_changes_between_members_as_percent_of_their_mean_size": null}}}, {"quantity": "the film's energy over the compound's usual crystal, against free H2O at 0 K, in meV per cation", "methods_and_checks": ["Single points, in VASP unless another code is named, on r²SCAN+rVV10 structures that the learned potential PET-MAD searched, at 0 K with static nuclei. One-shot HSE06 is HSE06's energy and levels on r²SCAN+rVV10's orbitals, without self-consistency. r²SCAN+rVV10's adsorption energies of water, with no vibrations, against 10 heats measured on oxides' powders: 39% off on average (our mark is 25%), and 10 are too large in size; the changes between them are 59% off (mark 50%), and 26 of 33 go the right way. This missed our marks. r²SCAN+rVV10's adsorption energies of water and ammonia, with no vibrations, against 6 from thermal desorption off single faces of TiO2 and MgO: 24% off on average (our mark is 25%), and 5 are too large in size; the changes between them are 40% off (mark 50%), and 6 of 6 go the right way. This met our marks. r²SCAN+rVV10's surface energies with water, against 7 measured on powders: 62% off on average (our mark is 25%), and 0 are too large in size; the changes between them are 92% off (mark 50%), and 13 of 17 go the right way. This missed our marks. A search with twice the effort, from another seed, found a lower form, by over 0.02 J/m², in 3 of 34 films with an ending or moved ions that keep their phase. The largest gain was 0.09 J/m², or 8% of their mean surface energy. The records give the forms so found, but a film with no such start may have missed as much."], "members": [{"member": "HfO2", "note": "A film that we count as having left this phase is 0.74 J/m² lower in r²SCAN+rVV10. Any faces with which it leaves its phase are passed over, so its faces needn't be those that it has at other thicknesses.", "r²SCAN+rVV10": 166.4, "r²SCAN": 180.8, "PBEsol": 151.2, "LDA": 56.2, "one-shot HSE06": 213.0, "HSE06": 210.7}, {"member": "ZrO2", "note": "A film that we count as having left this phase is 0.43 J/m² lower in r²SCAN+rVV10. Any faces with which it leaves its phase are passed over, so its faces needn't be those that it has at other thicknesses.", "r²SCAN+rVV10": 101.1, "r²SCAN": 115.6, "PBEsol": 97.9, "LDA": -0.2, "one-shot HSE06": 154.3, "HSE06": 150.5}], "agreement": {"margin": 3.0, "all methods": {"on_each_member's_sign": {"agree": 1, "disagree": 0, "too_close_to_tell": 1}, "on_each_pair's_order": {"agree": 1, "disagree": 0}}, "r²SCAN against r²SCAN+rVV10": {"on_each_member's_sign": {"agree": 2, "disagree": 0}, "on_each_pair's_order": {"agree": 1, "disagree": 0}, "mean_difference": 14.5, "mean_absolute_difference_as_percent_of_the_mean_size": 10.8, "mean_absolute_difference_in_changes_between_members_as_percent_of_their_mean_size": 0.2}, "PBEsol against r²SCAN+rVV10": {"on_each_member's_sign": {"agree": 2, "disagree": 0}, "on_each_pair's_order": {"agree": 1, "disagree": 0}, "mean_difference": -9.2, "mean_absolute_difference_as_percent_of_the_mean_size": 6.9, "mean_absolute_difference_in_changes_between_members_as_percent_of_their_mean_size": 18.4}, "LDA against r²SCAN+rVV10": {"on_each_member's_sign": {"agree": 1, "disagree": 0, "too_close_to_tell": 1}, "on_each_pair's_order": {"agree": 1, "disagree": 0}, "mean_difference": -106.0, "mean_absolute_difference_as_percent_of_the_mean_size": 79.1, "mean_absolute_difference_in_changes_between_members_as_percent_of_their_mean_size": 13.6}, "one-shot HSE06 against r²SCAN+rVV10": {"on_each_member's_sign": {"agree": 2, "disagree": 0}, "on_each_pair's_order": {"agree": 1, "disagree": 0}, "mean_difference": 49.9, "mean_absolute_difference_as_percent_of_the_mean_size": 37.3, "mean_absolute_difference_in_changes_between_members_as_percent_of_their_mean_size": 10.1}, "HSE06 against r²SCAN+rVV10": {"on_each_member's_sign": {"agree": 2, "disagree": 0}, "on_each_pair's_order": {"agree": 1, "disagree": 0}, "mean_difference": 46.8, "mean_absolute_difference_as_percent_of_the_mean_size": 35.0, "mean_absolute_difference_in_changes_between_members_as_percent_of_their_mean_size": 7.8}}}, {"quantity": "the film's gap, in eV", "methods_and_checks": ["Single points, in VASP unless another code is named, on r²SCAN+rVV10 structures that the learned potential PET-MAD searched, at 0 K with static nuclei. One-shot HSE06 is HSE06's energy and levels on r²SCAN+rVV10's orbitals, without self-consistency. The crystals' ionisation energies in HSE06, one-shot or self-consistent, against 9 from photoemission on oxides and GaN: 7% off on average (our mark is 10%), and 3 are too large in size; the changes between them are 71% off (mark 50%), and 24 of 27 go the right way. This missed our marks. A search with twice the effort, from another seed, found a lower form, by over 0.02 J/m², in 3 of 34 films with an ending or moved ions that keep their phase. The largest gain was 0.09 J/m², or 8% of their mean surface energy. The records give the forms so found, but a film with no such start may have missed as much. With hydrogen on the faces, the levels depend on which of several nearly tied arrangements is lowest. In 33 of our first 94 watered films with several forms, those within 0.1 eV of each other differed by over 0.5 eV in the vacuum's step, and by up to 1.9 eV, or 30% of an ionisation energy. One-shot gaps are wider than self-consistent ones by 10% in TiO2, 32% in CeO2, and within 5% of them in our other compounds that had both."], "members": [{"member": "HfO2", "note": "A film that we count as having left this phase is 0.74 J/m² lower in r²SCAN+rVV10. Any faces with which it leaves its phase are passed over, so its faces needn't be those that it has at other thicknesses.", "r²SCAN+rVV10": 4.78, "one-shot HSE06": 6.08, "HSE06": 5.97}, {"member": "ZrO2", "note": "A film that we count as having left this phase is 0.43 J/m² lower in r²SCAN+rVV10. Any faces with which it leaves its phase are passed over, so its faces needn't be those that it has at other thicknesses.", "r²SCAN+rVV10": 4.33, "one-shot HSE06": 5.66, "HSE06": 5.54}], "agreement": {"margin": 0.05, "all methods": {"on_each_member's_sign": {"agree": 2, "disagree": 0}, "on_each_pair's_order": {"agree": 1, "disagree": 0}}, "one-shot HSE06 against r²SCAN+rVV10": {"on_each_member's_sign": {"agree": 2, "disagree": 0}, "on_each_pair's_order": {"agree": 1, "disagree": 0}, "mean_difference": 1.31, "mean_absolute_difference_as_percent_of_the_mean_size": 28.9, "mean_absolute_difference_in_changes_between_members_as_percent_of_their_mean_size": 6.7}, "HSE06 against r²SCAN+rVV10": {"on_each_member's_sign": {"agree": 2, "disagree": 0}, "on_each_pair's_order": {"agree": 1, "disagree": 0}, "mean_difference": 1.2, "mean_absolute_difference_as_percent_of_the_mean_size": 26.3, "mean_absolute_difference_in_changes_between_members_as_percent_of_their_mean_size": 4.4}}}, {"quantity": "the crystal's ionisation energy through the film's faces, as their mean, in eV", "methods_and_checks": ["Single points, in VASP unless another code is named, on r²SCAN+rVV10 structures that the learned potential PET-MAD searched, at 0 K with static nuclei. One-shot HSE06 is HSE06's energy and levels on r²SCAN+rVV10's orbitals, without self-consistency. The crystals' ionisation energies in HSE06, one-shot or self-consistent, against 9 from photoemission on oxides and GaN: 7% off on average (our mark is 10%), and 3 are too large in size; the changes between them are 71% off (mark 50%), and 24 of 27 go the right way. This missed our marks. A search with twice the effort, from another seed, found a lower form, by over 0.02 J/m², in 3 of 34 films with an ending or moved ions that keep their phase. The largest gain was 0.09 J/m², or 8% of their mean surface energy. The records give the forms so found, but a film with no such start may have missed as much. With hydrogen on the faces, the levels depend on which of several nearly tied arrangements is lowest. In 33 of our first 94 watered films with several forms, those within 0.1 eV of each other differed by over 0.5 eV in the vacuum's step, and by up to 1.9 eV, or 30% of an ionisation energy. One-shot gaps are wider than self-consistent ones by 10% in TiO2, 32% in CeO2, and within 5% of them in our other compounds that had both."], "members": [{"member": "HfO2", "note": "A film that we count as having left this phase is 0.74 J/m² lower in r²SCAN+rVV10. Any faces with which it leaves its phase are passed over, so its faces needn't be those that it has at other thicknesses.", "r²SCAN+rVV10": 6.76, "one-shot HSE06": 7.47, "HSE06": 7.46}, {"member": "ZrO2", "note": "A film that we count as having left this phase is 0.43 J/m² lower in r²SCAN+rVV10. Any faces with which it leaves its phase are passed over, so its faces needn't be those that it has at other thicknesses.", "r²SCAN+rVV10": 6.86, "one-shot HSE06": 7.58, "HSE06": 7.57}], "agreement": {"margin": 0.05, "all methods": {"on_each_member's_sign": {"agree": 2, "disagree": 0}, "on_each_pair's_order": {"agree": 1, "disagree": 0}}, "one-shot HSE06 against r²SCAN+rVV10": {"on_each_member's_sign": {"agree": 2, "disagree": 0}, "on_each_pair's_order": {"agree": 1, "disagree": 0}, "mean_difference": 0.715, "mean_absolute_difference_as_percent_of_the_mean_size": 10.5, "mean_absolute_difference_in_changes_between_members_as_percent_of_their_mean_size": 10.0}, "HSE06 against r²SCAN+rVV10": {"on_each_member's_sign": {"agree": 2, "disagree": 0}, "on_each_pair's_order": {"agree": 1, "disagree": 0}, "mean_difference": 0.705, "mean_absolute_difference_as_percent_of_the_mean_size": 10.4, "mean_absolute_difference_in_changes_between_members_as_percent_of_their_mean_size": 10.0}}}, {"quantity": "the energy of the change from the bare film, against free H2O at 0 K, in eV for each (H2O taken up)", "methods_and_checks": ["Single points, in VASP unless another code is named, on r²SCAN+rVV10 structures that the learned potential PET-MAD searched, at 0 K with static nuclei. One-shot HSE06 is HSE06's energy and levels on r²SCAN+rVV10's orbitals, without self-consistency. r²SCAN+rVV10's adsorption energies of water, with no vibrations, against 10 heats measured on oxides' powders: 39% off on average (our mark is 25%), and 10 are too large in size; the changes between them are 59% off (mark 50%), and 26 of 33 go the right way. This missed our marks. r²SCAN+rVV10's adsorption energies of water and ammonia, with no vibrations, against 6 from thermal desorption off single faces of TiO2 and MgO: 24% off on average (our mark is 25%), and 5 are too large in size; the changes between them are 40% off (mark 50%), and 6 of 6 go the right way. This met our marks. r²SCAN+rVV10's surface energies with water, against 7 measured on powders: 62% off on average (our mark is 25%), and 0 are too large in size; the changes between them are 92% off (mark 50%), and 13 of 17 go the right way. This missed our marks. A search with twice the effort, from another seed, found a lower form, by over 0.02 J/m², in 3 of 34 films with an ending or moved ions that keep their phase. The largest gain was 0.09 J/m², or 8% of their mean surface energy. The records give the forms so found, but a film with no such start may have missed as much."], "members": [{"member": "HfO2", "note": "A film that we count as having left this phase is 0.74 J/m² lower in r²SCAN+rVV10. Any faces with which it leaves its phase are passed over, so its faces needn't be those that it has at other thicknesses.", "r²SCAN+rVV10": -1.255, "r²SCAN": -1.046, "PBEsol": -1.082, "LDA": -1.626, "one-shot HSE06": -0.83, "HSE06": -0.833}, {"member": "ZrO2", "note": "A film that we count as having left this phase is 0.43 J/m² lower in r²SCAN+rVV10. Any faces with which it leaves its phase are passed over, so its faces needn't be those that it has at other thicknesses.", "r²SCAN+rVV10": -1.171, "r²SCAN": -0.975, "PBEsol": -1.016, "LDA": -1.562, "one-shot HSE06": -0.794, "HSE06": -0.807}], "agreement": {"margin": 0.03, "all methods": {"on_each_member's_sign": {"agree": 2, "disagree": 0}, "on_each_pair's_order": {"agree": 0, "disagree": 0, "too_close_to_tell": 1}}, "r²SCAN against r²SCAN+rVV10": {"on_each_member's_sign": {"agree": 2, "disagree": 0}, "on_each_pair's_order": {"agree": 1, "disagree": 0}, "mean_difference": 0.202, "mean_absolute_difference_as_percent_of_the_mean_size": 16.7, "mean_absolute_difference_in_changes_between_members_as_percent_of_their_mean_size": 15.5}, "PBEsol against r²SCAN+rVV10": {"on_each_member's_sign": {"agree": 2, "disagree": 0}, "on_each_pair's_order": {"agree": 1, "disagree": 0}, "mean_difference": 0.164, "mean_absolute_difference_as_percent_of_the_mean_size": 13.5, "mean_absolute_difference_in_changes_between_members_as_percent_of_their_mean_size": 21.4}, "LDA against r²SCAN+rVV10": {"on_each_member's_sign": {"agree": 2, "disagree": 0}, "on_each_pair's_order": {"agree": 1, "disagree": 0}, "mean_difference": -0.381, "mean_absolute_difference_as_percent_of_the_mean_size": 31.4, "mean_absolute_difference_in_changes_between_members_as_percent_of_their_mean_size": 23.8}, "one-shot HSE06 against r²SCAN+rVV10": {"on_each_member's_sign": {"agree": 2, "disagree": 0}, "on_each_pair's_order": {"agree": 1, "disagree": 0}, "mean_difference": 0.401, "mean_absolute_difference_as_percent_of_the_mean_size": 33.1, "mean_absolute_difference_in_changes_between_members_as_percent_of_their_mean_size": 57.1}, "HSE06 against r²SCAN+rVV10": {"on_each_member's_sign": {"agree": 2, "disagree": 0}, "on_each_pair's_order": {"agree": 0, "disagree": 0, "too_close_to_tell": 1}, "mean_difference": 0.393, "mean_absolute_difference_as_percent_of_the_mean_size": 32.4, "mean_absolute_difference_in_changes_between_members_as_percent_of_their_mean_size": 69.0}}}, {"quantity": "the mean surface stress, in N/m", "methods_and_checks": ["Single points, in VASP unless another code is named, on r²SCAN+rVV10 structures that the learned potential PET-MAD searched, at 0 K with static nuclei. One-shot HSE06 is HSE06's energy and levels on r²SCAN+rVV10's orbitals, without self-consistency. It hasn't been checked against measurements. A search with twice the effort, from another seed, found a lower form, by over 0.02 J/m², in 3 of 34 films with an ending or moved ions that keep their phase. The largest gain was 0.09 J/m², or 8% of their mean surface energy. The records give the forms so found, but a film with no such start may have missed as much."], "members": [{"member": "HfO2", "note": "A film that we count as having left this phase is 0.74 J/m² lower in r²SCAN+rVV10. Any faces with which it leaves its phase are passed over, so its faces needn't be those that it has at other thicknesses.", "r²SCAN+rVV10": -2.2}, {"member": "ZrO2", "note": "A film that we count as having left this phase is 0.43 J/m² lower in r²SCAN+rVV10. Any faces with which it leaves its phase are passed over, so its faces needn't be those that it has at other thicknesses.", "r²SCAN+rVV10": -1.82}]}]}